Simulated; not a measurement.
{"formula": "SrPbSnBr6", "space_group": "P4_2nm", "property": "Bader charges", "method": {"name": "r²SCAN+rVV10, with Bader's analysis of the density", "program": "our DFT code", "known_error": "In our tests on over 100 crystals, our DFT code's and VASP's mean charges of an element differed by 0.01 e in the median, and by about 0.3 e at most, in perchlorates, where our DFT code's match a calculation with all the electrons."}, "notes": ["A Bader charge is not an oxidation state: in a salt it's usually smaller, and in an alloy it also counts how the atoms share the space.", "Our own script averages the atoms' charges, and gives any maximum of the density on a bond between two like atoms of a non-metal or metalloid to those atoms.", "The values leave out spin–orbit coupling.", "The remaining notes are on the crystal's structure and ground state.", "Without spin–orbit coupling, the gap in r²SCAN+rVV10 of a halide of Tl or Pb is typically about 10% too narrow.", "With spin–orbit coupling a gap in r²SCAN+rVV10 is usually too narrow, so it needn't be nearer the real one than the gap without."], "values": {"mean_charges_e": {"Sr": 1.6, "Pb": 1.23, "Sn": 1.24, "Br": -0.68}, "mean_basin_volumes_Å3": {"Sr": 19.8, "Pb": 25.5, "Sn": 23.6, "Br": 43.1}}, "structure": {"cell": {"a": 7.022, "c": 13.648}, "sites": [["Sr", "2a", 0, 0, 0], ["Pb", "2a", 0, 0, 0.3326], ["Sn", "2a", 0, 0, 0.667], ["Br", "4c", 0.1964, 0.1964, 0.5022], ["Br", "4c", 0.197, 0.197, 0.8293], ["Br", "4c", 0.2016, 0.2016, 0.168]], "relaxed_in": "r²SCAN+rVV10", "starting_structure": "a calculated one from the Alexandria database"}, "ground_state": {"method": "r²SCAN+rVV10", "program": "our DFT code", "energy_above_hull_meV_per_atom": 63, "magnetic_order": "none"}, "notes_on_the_results": {"notes": ["The basins leave out 3% of the cell, where the density is under 0.001 electrons per bohr³."]}, "run_times": {"this_property": ["Our DFT code, r²SCAN+rVV10 single point with Bader charges (18 atoms, 64 k-points): 86 s on 4 vCPUs (Intel Xeon)."]}}